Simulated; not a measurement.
{"formula": "InBi", "space_group": "Immm", "property": "plasma frequency and Fermi velocity", "method": {"name": "r²SCAN+rVV10", "program": "The DFT code and BoltzTraP2 26.3.1", "known_error": "In our tests on 28 metals, its plasma frequencies missed the measured ones by 13% in the median and were mostly too high, most of all in the magnets Fe and FeSn, at 1.7 and 2.6 times the measured."}, "notes": ["BoltzTraP2 interpolated the bands from 530 irreducible k-points. The sums over the Fermi surface are at 300 K, without spin–orbit coupling. The plasma frequency is Drude's, unscreened. All electrons are taken to have one mean free path λ, which isn't calculated. Correlations that make electrons heavier are left out."], "caution": "The crystal's structure or ground state is in some doubt; see the notes after the results.", "structure": {"cell": {"a": 3.355, "b": 5.623, "c": 6.215}, "sites": [["In", "2a", 0, 0, 0], ["Bi", "2c", 0.5, 0.5, 0]], "relaxed_in": "r²SCAN+rVV10", "starting_structure": "a calculated one from the Alexandria database"}, "values": {"plasma_frequency_eV": 7.8, "rms_fermi_velocity_1e5_m_per_s": 12.9, "resistivity_times_mean_free_path_1e-16_ohm_m2": 11.0, "lowest_plasma_frequency_eV": 7.47, "highest_plasma_frequency_eV": 8.15, "resistivity_times_mean_free_path_along_best_axis_1e-16_ohm_m2": 10.3, "resistivity_times_mean_free_path_along_worst_axis_1e-16_ohm_m2": 11.9}, "ground_state": {"method": "r²SCAN+rVV10", "program": "dft", "energy_above_hull_meV_per_atom": 35, "magnetic_order": "none"}, "notes_on_the_results": {"notes": ["The plasma frequency is 8.15 eV along c, 7.76 along a and 7.47 along b, with a root mean square of 7.80. On their own k-mesh, these sums have 0.41 states per eV and atom at the Fermi level.", "The resistivity times λ is 10.3 × 10⁻¹⁶ Ω m² along c, 10.8 along a and 11.9 along b, with a harmonic mean of 11.0.", "The remaining notes are on the crystal's structure and ground state.", "The crystal's relaxation began in space group Pmmn with 4 atoms in the primitive cell, and ended within 0.03 Å of the higher symmetry of space group Immm.", "The crystal lies 35 meV per atom above another structure of this formula, one from the Materials Project in space group F-43m.", "Another structure of this formula, a measured one (COD 9008957) in space group P4/nmm, lies 22 meV per atom below the crystal."]}, "run_times": {"this_property": ["r²SCAN+rVV10 single point with band energies, 3 runs (2 atoms, 768 k-points): from 8 s (bands at 200 k-points) to 9 s (bands at 320 k-points) on 4 vCPUs (AMD EPYC), summing to 26 s.", "BoltzTraP2, band interpolation and Boltzmann transport, 2 runs (2 atoms, 4 bands): 10 s (200 irreducible k-points) and 10 s (530 irreducible k-points) on 4 vCPUs (AMD EPYC).", "Together these used 3.1 vCPU-minutes."]}}